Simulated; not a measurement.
{"formula": "SrPd2S4", "space_group": "P2_1/m", "property": "elastic stiffness", "method": {"name": "r²SCAN, from the stresses under strains of about 1% with the atoms relaxed, at 0 K", "program": "dft", "known_error": "In our tests of r²SCAN on semiconductors and insulators without moments, the bulk modulus was typically 6% from the measured one (167 crystals), and the shear modulus 4%, mostly too high (57)."}, "notes": ["The constants are the independent ones, in Voigt's notation, with x along a and y in the plane of a and b.", "The first three moduli are a polycrystal's, as Hill's means of Reuss's and Voigt's bounds, and they give the sound speeds and the Debye temperature. The hydrostatic bulk modulus is a single crystal's, in the limit of zero pressure. The minimum conductivity is Cahill's estimate of what vibrations alone would carry in the same solid fully disordered, at high temperature, and isn't the crystal's.", "An elastically stable crystal can still have unstable vibrations."], "values": {"bulk_modulus_GPa": 55.6, "shear_modulus_GPa": 19.2, "young_modulus_GPa": 51.6, "poisson_ratio": 0.35, "elastically_stable": true, "elastic_constants_GPa": {"C11": 80.6, "C12": 46.5, "C13": 47.9, "C22": 95.9, "C23": 36.8, "C33": 71.6, "C44": 21.0, "C55": 27.7, "C66": 19.3, "C15": -7.5, "C25": -15.8, "C35": 1.2, "C46": -10.4}, "density_g_per_cm3": 4.79, "hydrostatic_bulk_modulus_GPa": 54.5, "bulk_modulus_bounds_GPa": [54.5, 56.7], "shear_modulus_bounds_GPa": [16.9, 21.4], "universal_anisotropy_index": 1.4, "bulk_over_shear_modulus": 2.9, "young_moduli_along_x_y_z_GPa": [41.8, 61.0, 39.9], "linear_compressibilities_along_x_y_z_per_TPa": [4.93, 5.84, 7.6], "longitudinal_sound_speed_km_per_s": 4.12, "transverse_sound_speed_km_per_s": 2.0, "mean_sound_speed_km_per_s": 2.25, "debye_temperature_K": 242, "minimum_lattice_thermal_conductivity_W_per_m_K": 0.59}, "structure": {"cell": {"a": 6.554, "b": 6.784, "c": 7.04, "beta": 108.08}, "sites": [["Sr", "2e", 0.3024, 0.25, 0.5035], ["Pd", "2a", 0, 0, 0], ["Pd", "2e", 0.522, 0.25, 0.0105], ["S", "2e", 0.0361, 0.25, 0.7827], ["S", "2e", 0.8091, 0.25, 0.4994], ["S", "4f", 0.3701, 0.0083, 0.1585]], "relaxed_in": "r²SCAN", "starting_structure": "a calculated one from the Open Quantum Materials Database"}, "ground_state": {"method": "r²SCAN", "program": "dft", "energy_above_hull_meV_per_atom": 38, "magnetic_order": "none"}, "notes_on_the_results": {"notes": ["The remaining notes are on the crystal's structure and ground state.", "At its size, the gap in r²SCAN is typically 20 to 40% too narrow, by our tests, and can be under half the real one."]}, "run_times": {"this_property": ["r²SCAN relaxation in a fixed cell for the elastic constants, 9 runs (14 atoms, 72 k-points): from 8 s to 30 s (both of those: 5 steps) on 16 vCPUs, summing to 2.7 min."]}}